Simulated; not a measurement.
{"formula": "ZrPt2", "space_group": "Pnma", "property": "plasma frequency and Fermi velocity", "method": {"name": "r²SCAN", "program": "The DFT code and BoltzTraP2 26.3.1", "known_error": "In our tests on 28 metals, its plasma frequencies missed the measured ones by 13% in the median and were mostly too high, most of all in the magnets Fe and FeSn, at 1.7 and 2.6 times the measured."}, "notes": ["BoltzTraP2 interpolated the bands from 189 irreducible k-points. The sums over the Fermi surface are at 300 K, without spin–orbit coupling. The plasma frequency is Drude's, unscreened. All electrons are taken to have one mean free path λ, which isn't calculated. Correlations that make electrons heavier are left out."], "structure": {"cell": {"a": 5.725, "b": 4.141, "c": 8.674}, "sites": [["Zr", "4c", 0.1587, 0.25, 0.1058], ["Pt", "4c", 0.121, 0.25, 0.7656], ["Pt", "4c", 0.148, 0.25, 0.4281]], "relaxed_in": "r²SCAN", "starting_structure": "a calculated one from the Alexandria database"}, "values": {"plasma_frequency_eV": 2.19, "rms_fermi_velocity_1e5_m_per_s": 3.29, "resistivity_times_mean_free_path_1e-16_ohm_m2": 41.0, "lowest_plasma_frequency_eV": 2.11, "highest_plasma_frequency_eV": 2.26, "resistivity_times_mean_free_path_along_best_axis_1e-16_ohm_m2": 39.4, "resistivity_times_mean_free_path_along_worst_axis_1e-16_ohm_m2": 43.5}, "ground_state": {"method": "r²SCAN", "program": "dft", "energy_above_hull_meV_per_atom": 60, "magnetic_order": "none"}, "notes_on_the_results": {"notes": ["The plasma frequency is 2.26 eV along b, 2.20 along c and 2.11 along a, with a root mean square of 2.19. On their own k-mesh, these sums have 0.29 states per eV and atom at the Fermi level.", "The resistivity times λ is 39.4 × 10⁻¹⁶ Ω m² along b, 40.4 along c and 43.5 along a, with a harmonic mean of 41.0."]}, "run_times": {"this_property": ["r²SCAN single point with band energies, 3 runs (12 atoms, 210 k-points): from 7 s (bands at 189 k-points) to 15 s (bands at 320 k-points) on 16 vCPUs (AMD EPYC), summing to 30 s.", "BoltzTraP2, band interpolation and Boltzmann transport, 2 runs (12 atoms, 6 bands): 3 s (80 irreducible k-points) and 4 s (189 irreducible k-points) on 4 vCPUs (AMD EPYC).", "Together these used 8.5 vCPU-minutes."]}}